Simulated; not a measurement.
{"formula": "YAlTeO6", "space_group": "P-31c", "property": "orbital make-up of the electronic states", "method": {"name": "r²SCAN, with Löwdin's projections of the states", "program": "our DFT code", "known_error": "In our tests on 61 crystals, our DFT code and VASP agreed within 0.05 eV on a centre and 1 point on a share nine times in ten, but another choice of orbitals often changes a share by 10 to 60% of itself, and typically moves a centre by 0.1 eV, or by 0.3 for an early metal's d and 0.7 for a metal's p."}, "notes": ["Our DFT code projects the states on free atoms' orbitals, made orthogonal by Löwdin's method, and our own script averages over energy, so counts and shares are approximate.", "A shell's centre is the mean energy of the middle 80% of its filled states, over all its element's atoms, and its marks are the means around their 10% and 90% points. Its count includes its share of the bonds, so a formally empty shell has one too.", "What a shell has below the lowest energy that is counted, as in the 2s bands of N, O and F, is left out, so its count can be short.", "Energies are from the valence-band top, and states are counted down to −12 eV, or −17 for Te 5s. A shell may have gaps between its marks, so its centre is a mean and needn't be a level. Weight in a distant band can pull a mark far out, and the centre too.", "The shares of the highest filled and the lowest empty state are means over any states that are degenerate with them. Those within 0.3 eV can differ, since a flatter band nearby can outweigh that state.", "The rest of the states lies in shells that aren't named, such as most elements' outer s, or in no orbital, as between the atoms. At the lowest empty state it is so large that the named shells are a poor description. Most metals' empty p shells aren't projected on, so their neighbours' counts and shares take in part of that weight.", "The d shell of Y is wide enough to take in part of the neighbours' states, so its weight in the filled states can be too high.", "These states are calculated without spin–orbit coupling, which would split Te 5p.", "The remaining notes are on the crystal's structure and ground state.", "The gap in r²SCAN is typically 20 to 30% too narrow, by our tests."], "values": {"filled_shells": {"Y 4d": {"electrons_per_atom": 1.0, "centre_eV": -2.64, "lower_mark_eV": -5.2, "upper_mark_eV": -0.8}, "Al 3p": {"electrons_per_atom": 0.6, "centre_eV": -3.4, "lower_mark_eV": -5.3, "upper_mark_eV": -1.7}, "Te 5s": {"electrons_per_atom": 0.7, "centre_eV": -8.84, "lower_mark_eV": -9.1, "upper_mark_eV": -8.4}, "Te 5p": {"electrons_per_atom": 1.3, "centre_eV": -4.97, "lower_mark_eV": -5.4, "upper_mark_eV": -3.5}, "O 2p": {"electrons_per_atom": 5.0, "centre_eV": -2.09, "lower_mark_eV": -5.1, "upper_mark_eV": -0.3}}, "shares_within_0.3_eV_of_the_valence_band_top_percent": {"O 2p": 97, "Y 4d": 1, "the rest": 1}, "shares_within_0.3_eV_of_the_conduction_band_bottom_percent": {"O 2p": 36, "Te 5s": 29, "Y 4d": 11, "the rest": 24}, "shares_of_the_highest_filled_state_percent": {"O 2p": 98, "the rest": 1}, "shares_of_the_lowest_empty_state_percent": {"O 2p": 32, "Te 5s": 26, "the rest": 42}}, "structure": {"cell": {"a": 5.017, "c": 9.79}, "sites": [["Y", "2b", 0, 0, 0], ["Al", "2c", "1/3", "2/3", 0.25], ["Te", "2d", "2/3", "1/3", 0.25], ["O", "12i", 0.002, 0.3666, 0.1421]], "relaxed_in": "r²SCAN", "starting_structure": "a calculated one from the Alexandria database"}, "ground_state": {"method": "r²SCAN", "program": "our DFT code", "energy_above_hull_meV_per_atom": 0, "magnetic_order": "none"}, "run_times": {"this_property": ["Our DFT code, r²SCAN single point with density of states (18 atoms, 108 k-points, 1,014-point k-mesh for the density of states): 13 s on 16 vCPUs (AMD EPYC)."]}}